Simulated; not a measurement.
{"formula": "KAg2SbS4", "space_group": "I-42m", "property": "the gap in a hybrid that is tuned to an exact condition in this crystal", "method": {"name": "an optimally tuned hybrid, starting from the crystal as relaxed in r²SCAN+rVV10", "program": "Our DFT code; Quantum ESPRESSO 7.5 and the patched development version 8.0dev_s227 for the tuning; Wannier90 4.0.3", "run_in": "an optimally tuned hybrid with spin–orbit coupling", "in_general": "It is a PBE-based variant of Wing et al.'s hybrid (arXiv:2012.03278). Exact exchange has a share 1/ε∞ at long range. At short range it is tuned until removing an electron from a valence Wannier function costs its level's depth. Elements beyond Ni bring spin–orbit coupling. On 16 simple solids' measured cells, ours missed measured gaps by 0.13 eV on average, 0.4 at worst, allowing for omitted zero-point motion. Quantum ESPRESSO gives the energies, Wannier90 the function, pydefect the images' term and our DFT code the bands. Our own scripts find the share and the function's level and spread, and take spin–orbit coupling and off-mesh edges from a simpler hybrid.", "caveats": ["With r²SCAN's permittivity in place of a hybrid's, this version's gaps lay 0.1 eV under the published method's on average in 16 solids, and 0.3 eV under at most."]}, "notes": ["The crystal as relaxed in r²SCAN+rVV10 was calculated, with no atom moved, in a hybrid based on PBE whose share of exact exchange changes smoothly with the distance between electrons, from one value to another, and is half-way at 1.3 Å. That distance, set by a range parameter of 0.2 per bohr, is held fixed. Quantum ESPRESSO and Wannier90 tuned the share, and our DFT code gave the bands."], "structure": {"cell": {"a": 6.865, "c": 8.349}, "sites": [["K", "2a", 0, 0, 0], ["Ag", "4d", 0, 0.5, 0.25], ["Sb", "2b", 0, 0, 0.5], ["S", "8i", 0.1996, 0.1996, 0.3409]], "relaxed_in": "r²SCAN+rVV10", "starting_structure": "a measured one from the Crystallography Open Database"}, "values": {"band_gap_by_the_optimally_tuned_hybrid_in_eV": 1.69, "excess_of_the_least_direct_gap_over_the_band_gap_by_the_optimally_tuned_hybrid_in_eV": 0.82, "tuned_share_of_exact_exchange_at_short_range_in_%": 28.1, "spread_of_the_Wannier_function_that_it's_tuned_on_in_Å²": 1.99}, "notes_on_the_results": {"notes": ["At long range the share is 16.5%, the inverse of the electronic permittivity, which by perturbation theory in r²SCAN is 6.06, the mean of the principal values 5.24, 6.48 and 6.48.", "The share at short range was tuned on a Wannier function of the topmost isolated valence bands (21 per formula unit). Of the functions nearest to S, which make up 70% of the levels near the valence top, it had the highest mean level in a first trial. Its centre is at S, and its spread is 1.99 Å².", "In exact theory, taking an electron out of the highest filled level costs just that level's depth. A solid's bands are too spread out to show whether a hybrid obeys this, so it is asked of the function. In a cell of 32 atoms, with 0.37 eV added for the hole's periodic images, taking the electron out cost 0.02 eV more than the depth at a share of 27%, and 0.06 eV less than the depth at a share of 31%. A straight line through those gives the tuned share, 28.1%. An error of a tenth in the images' term would move that by 1.7 points.", "Band gap in the tuned hybrid, with spin–orbit coupling: 1.69 eV, indirect, from the zone-boundary point k = (0, 0, 1) to Γ. The least direct gap is 2.51 eV, at the zone-boundary point k = (0, 0, 1). Without the coupling the band gap is the same. Here k is in the reciprocal axes of the conventional cell."]}, "run_times": {"this_calculation": ["Our DFT code, r²SCAN DFPT permittivity and Born charges with their ground state (8 atoms, 5×5×5 k-mesh, 5×5×5 k-mesh for the density and further k-points of its own for the field's response): 24 s on 16 vCPUs (AMD EPYC).", "pydefect, image-charge correction: 2 s on 4 vCPUs (AMD EPYC).", "Our DFT code, PBE-based global hybrid single point (8 atoms, 5×5×5 k-mesh): 24 s on 16 vCPUs (AMD EPYC).", "Our DFT code, PBE-based global hybrid single point with band energies (8 atoms, 5×5×5 k-mesh, bands at 2 k-points): 88 s on 16 vCPUs (Intel Xeon).", "Our DFT code, range-separated hybrid single point (8 atoms, 5×5×5 k-mesh): 31 s on 16 vCPUs (Intel Xeon).", "Our DFT code, r²SCAN+SOC single point with band energies (8 atoms, 75 k-points, with a search for the band edges over many further k-points): 12 s on 16 vCPUs (AMD EPYC).", "Our DFT code, PBE-based global hybrid+SOC single point with band energies (8 atoms, 5×5×5 k-mesh, bands at 1 k-point): 1.8 min on 32 vCPUs (AMD EPYC)."]}}